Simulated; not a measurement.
{"formula": "CaAl2S4", "space_group": "Fddd", "property": "effective masses", "method": {"name": "r²SCAN without spin–orbit coupling or phonons, as the bare bands' conductivity masses, averaged over each edge's carriers at 300 K", "program": "The DFT code and BoltzTraP2 26.3.1", "known_error": "In our tests against HSE06 with spin–orbit coupling, r²SCAN's mean masses were 8% off for the electrons of 12 semiconductors and 13% off for the holes of nine, which were mostly too light."}, "notes": ["A carrier's mass is the harmonic mean over directions.", "The distance to the next band is the least at one k-point, among the states within 0.1 eV of the edge.", "Coordinates of k are in the reciprocal axes of the conventional cell.", "The remaining notes are on the crystal's structure and ground state.", "The gap in r²SCAN is typically 20 to 30% too narrow, by our tests."], "structure": {"origin_choice": 2, "cell": {"a": 12.084, "b": 20.072, "c": 20.233}, "sites": [["Ca", "8a", 0.125, 0.125, 0.125], ["Ca", "8b", 0.125, 0.125, 0.625], ["Ca", "16g", 0.125, 0.125, 0.3731], ["Al", "32h", 0.0841, 0.3038, 0.2499], ["Al", "32h", 0.1228, 0.2615, 0.7505], ["S", "32h", 0.001, 0.0002, 0.9155], ["S", "32h", 0.0011, 0.2503, 0.6661], ["S", "32h", 0.004, 0.3445, 0.4988], ["S", "32h", 0.0146, 0.079, 0.7509]], "relaxed_in": "r²SCAN", "starting_structure": "a calculated one from the Materials Project"}, "values": {"electron_mass_mₑ": 0.74, "electron_masses_by_direction_mₑ": {"along a": 0.49, "along b": 0.74, "along c": 1.5}, "electron_density_of_states_mass_mₑ": 0.79, "effective_density_of_conduction_states_at_300_K_per_cm3": 1.8e+19, "conduction_bottom_at": "Γ", "distance_to_the_next_conduction_band_eV": 0.16, "hole_mass_mₑ": 0.98, "hole_masses_by_direction_mₑ": {"along c": 0.5, "along b": 1.6, "along a": 2.3}, "hole_density_of_states_mass_mₑ": 1.9, "effective_density_of_valence_states_at_300_K_per_cm3": 6.3e+19, "valence_top_at": "zone-boundary point k = (0, 1, 0)", "distance_to_the_next_valence_band_eV": 0.0}, "ground_state": {"method": "r²SCAN", "program": "dft", "energy_above_hull_meV_per_atom": 0, "magnetic_order": "none"}, "notes_on_the_results": {"notes": ["Two bands meet at the valence top."]}, "run_times": {"this_property": ["r²SCAN single point with band energies, 7 runs (56 atoms, 2×2×2 k-mesh): from 13 s (bands at 1 k-point) to 3.1 min (bands at 320 k-points) on 16 vCPUs (AMD EPYC), summing to 11 min.", "BoltzTraP2, band interpolation and Boltzmann transport (56 atoms, 15 bands, 359 irreducible k-points): 7 s on 4 vCPUs (AMD EPYC).", "Together these used 2.9 vCPU-hours."]}}